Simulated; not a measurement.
{"formula": "BAs", "crystal": "BAs", "space_group": "F-43m", "property": "how much a point defect lowers the lattice thermal conductivity", "of": {"defect": "Na on B's site", "site": "4a (0, 0, 0)", "charge": 0, "unpaired_electrons": 0, "masses_amu": {"Na": 23.0, "B": 10.8}, "1e20_per_cm3_as_percent_of_the_atoms": 0.14}, "method": {"programs": "VASP 6.6.1, with our own scripts for the relaxations and force constants", "steps": ["The defect's spin and starting structure were taken from a separate search of ours in VASP, among several structures.", "The aim was to relax it in r²SCAN in supercells of 64 and 216 sites, and in HSE06 and PBEsol in 64, and to take its force constants from moving the nearby atoms by ±0.02 Å, for its scattering of phonons. The runs have a cutoff of 420 eV and one k-point, away from Γ, but for r²SCAN's relaxation in the small supercell, which has 4 symmetric ones."], "sites_in_the_supercells": {"small": 64, "large": 216}}, "no_result": "Relaxed in r²SCAN, in the small supercell with 4 symmetric k-points, its highest filled level lies only 0.05 eV below the lowest empty one of that spin. Its vibrations would then mix those levels, which force constants don't describe.", "structure": {"host": {"cell_in_Å": {"r²SCAN": {"a": 4.787}, "HSE06": {"a": 4.768}, "PBEsol": {"a": 4.778}}, "sites_in_r²SCAN": [["B", "4a", 0.0, 0.0, 0.0], ["As", "4c", 0.25, 0.25, 0.25]], "starting_structure": "a measured one from the Crystallography Open Database"}}, "run_times": ["r²SCAN relaxation in VASP, 4 runs (64 atoms): 83 to 808 s each on 32 vCPUs (AMD EPYC, Intel Xeon)."]}